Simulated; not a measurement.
{"formula": "Cs3FeO3", "space_group": "P2_1/c", "property": "Bader charges", "method": {"name": "r²SCAN+U (U = 2.5 eV on Fe), with Bader's analysis of the density", "program": "our DFT code", "known_error": "In our tests on over 100 crystals, our DFT code's and VASP's mean charges of an element differed by 0.01 e in the median, and by about 0.3 e at most, in perchlorates, where our DFT code's match a calculation with all the electrons."}, "notes": ["A Bader charge is not an oxidation state: in a salt it's usually smaller, and in an alloy it also counts how the atoms share the space.", "Our own script averages the atoms' charges, and gives any maximum of the density on a bond between two like atoms of a non-metal or metalloid to those atoms.", "The remaining notes are on the crystal's structure and ground state.", "In our tests on oxides, the gap in r²SCAN with a U missed measured ones by 0.5 eV on average, and was about as often too wide as too narrow.", "r²SCAN+U can choose the wrong magnetic order, or give one to a crystal that really has none."], "values": {"mean_charges_e": {"Cs": 0.8, "Fe": 1.68, "O": -1.36}, "mean_basin_volumes_Å3": {"Cs": 34.1, "Fe": 10.3, "O": 18.2}}, "structure": {"cell": {"a": 7.324, "b": 12.147, "c": 7.795, "beta": 105.61}, "sites": [["Cs", "4e", 0.0276, 0.2459, 0.3909], ["Cs", "4e", 0.334, 0.0082, 0.6312], ["Cs", "4e", 0.4475, 0.7072, 0.5013], ["Fe", "4e", 0.1584, 0.0103, 0.1433], ["O", "4e", 0.1142, 0.5318, 0.3924], ["O", "4e", 0.2613, 0.6073, 0.7924], ["O", "4e", 0.2982, 0.1382, 0.2168]], "relaxed_in": "r²SCAN+U (U = 2.5 eV on Fe)", "starting_structure": "a calculated one from the Materials Project"}, "ground_state": {"method": "r²SCAN+U", "program": "our DFT code", "energy_above_hull_meV_per_atom": 0, "magnetic_order": "antiferromagnetic"}, "run_times": {"this_property": ["Our DFT code, r²SCAN+U single point with Bader charges (28 atoms, 60 k-points, spin-polarised): 2.6 min on 16 vCPUs (AMD EPYC)."]}}